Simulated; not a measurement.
{"formula": "Eu2SiN3", "space_group": "Cmce", "property": "Bader charges", "method": {"name": "r²SCAN, with Bader's analysis of the density", "program": "our DFT code", "known_error": "In our tests on over 100 crystals, our DFT code's and VASP's mean charges of an element differed by 0.01 e in the median, and by about 0.3 e at most, in perchlorates, where our DFT code's match a calculation with all the electrons."}, "notes": ["Sites are numbered by element in the order of the structure's list, and are given only where an element's atoms differ by 0.05 e or more.", "A Bader charge is not an oxidation state: in a salt it's usually smaller, and in an alloy it also counts how the atoms share the space.", "Our own script averages the atoms' charges, and gives any maximum of the density on a bond between two like atoms of a non-metal or metalloid to those atoms.", "Electrons between the atoms, as in an electride, count as an atom's unless the density has a maximum there.", "The remaining notes are on the crystal's structure and ground state.", "r²SCAN can make the volume of a compound of divalent Eu 5% too small.", "r²SCAN can choose the wrong magnetic order in a metal."], "caution": "The crystal's structure or ground state is in some doubt; see the notes after the results.", "values": {"mean_charges_e": {"Eu": 1.64, "Si": 3.14, "N": -2.14}, "charges_of_unlike_sites_e": {"Eu1": 1.61, "Eu2": 1.67, "N1": -2.27, "N2": -2.08, "N3": -2.07}, "mean_basin_volumes_Å3": {"Eu": 16.8, "Si": 3.2, "N": 15.6}}, "structure": {"cell": {"a": 5.419, "b": 10.607, "c": 11.642}, "sites": [["Eu", "8f", 0, 0.0516, 0.1439], ["Eu", "8f", 0, 0.1408, 0.5757], ["Si", "8f", 0, 0.2429, 0.3353], ["N", "8e", 0.25, 0.2801, 0.25], ["N", "8f", 0, 0.0808, 0.3665], ["N", "8f", 0, 0.1587, 0.9551]], "relaxed_in": "r²SCAN", "starting_structure": "a measured one from the Crystallography Open Database"}, "ground_state": {"method": "r²SCAN", "program": "our DFT code", "energy_above_hull_meV_per_atom": 0, "magnetic_order": "ferromagnetic"}, "notes_on_the_results": {"notes": ["The remaining notes are on the crystal's structure and ground state.", "Its Eu has a moment of about 6 μB, which marks it as trivalent, or nearly so. The real trivalent ion has no moment in its ground state, since its orbital moment, which is left out here, cancels its spin. r²SCAN also puts its one empty majority-spin 4f level at or just above the Fermi level, which closes any real gap or makes it far too narrow.", "r²SCAN puts europium's filled 4f states too high, which often closes a gap, and then makes its magnetic order unreliable. In that functional the crystal's electrons nearly fill whole bands, so the real one may well be a semiconductor."]}, "run_times": {"this_property": ["Our DFT code, r²SCAN single point with Bader charges (24 atoms, 384 k-points, spin-polarised): 3.6 min on 16 vCPUs (AMD EPYC)."]}}